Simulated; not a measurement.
{"material": "Hf on GaN(10-10)", "family": "contacts to nitride semiconductors", "design": {"semiconductor": "GaN", "face": "(10-10)", "contact": "Hf"}, "name": "Hf on GaN(10-10)", "semiconductor": "GaN", "semiconductor_face": "(10-10)", "contact": "Hf", "contact_structure": "hcp", "contact_space_group": "P6_3/mmc", "spin": "none, so any magnetic order is left out", "terminating_element": null, "segregated_element": null, "method": "Periodic cells of alternating semiconductor and contact, each with two interfaces and its own orientation of the contact, which takes the strain. The learned potential PET-MAD chose each cell's endings and arrangement. Our DFT code then relaxed all but the semiconductor's middle in r²SCAN (PAW, 480 eV). A barrier joins r²SCAN's Fermi level to the bulk's HSE06 band edges through the electrostatic potential in that middle, with spin–orbit coupling in the valence edge. It and the interface energy are means of the cell's two interfaces. The interface energy is against the bulk semiconductor and the strained contact, whose strain energy is the learned potential's, at the chemical potentials given, which are in the middle of any range that is left free, and against the pure element for any added atoms. That with no reservoir has each cell at the potentials that favour it least, of those that the two crystals allow. A relaxation has settled once its forces are under 0.12 eV/Å and the next step promises under 0.03 eV, or once they are under 0.35 eV/Å and two steps have gained under 0.03 eV.", "check_against_measurements": {"summary": "This method failed its comparison with measurements on such contacts. Against published electron barriers of 13 contacts on GaN and AlN, it was 1.16 eV off (root mean square), though studies of n-type and p-type layers differ by more than that among themselves. Within one study, the difference between two contacts was 1.00 eV off, which is worse than the 0.42 eV of predicting none. AlGaN₂, BN, most compounds and interface energies are unchecked. That comparison came before the search was made to favour stoichiometric faces, and a rerun of most of its cases was still worse than predicting none. The calculated gaps of GaN and AlN are 3.15 and 5.61 eV, against a measured 3.43 (Liu et al., MRS Proceedings) and 6.02 (Physical Review B 82, 075208, 2010). So these values are this method's, and aren't known to be a real contact's.", "properties": {}}, "notes": ["every interface is clean and at 0 K; the search lets the outer 3 to 4 Å of each crystal mix, which for a reactive metal can take up most or all of the contact, as that may be only 11 Å thick", "the search is short and can miss the lowest arrangement, and the barriers have no image lowering or band bending", "the k-mesh is shifted to leave out the zone's centre, so states at a band's very edge aren't sampled; a negative barrier means that the Fermi level lies in the band, and its size is rough", "VASP supplied the band edges' small steps from the k-mesh to the true extrema, and the spin–orbit shift", "in choosing the cells, any more or less N than a stoichiometric face has was priced at whichever end of the semiconductor's range of chemical potentials favours it least"], "caution": "Some of these results are doubtful; see the notes after them.", "electron_barrier_eV": 0.1, "hole_barrier_eV": 3.05, "hse06_band_gap_eV": 3.15, "interface_energy_J_per_m2": -3.07, "interface_energy_with_no_reservoir_J_per_m2": -2.43, "values_are": "means over the cells", "cells_without_a_result": 0, "barrier_standard_error_eV": 0.27, "barrier_standard_error_is": "from the 0.27 eV by which such a contact's cells usually scatter", "chemical_potentials_against_the_elements_eV": {"Ga": -0.65, "N": -0.65, "Hf": 0.0}, "cells": [{"contact_face": "(10-10)", "contact_strains_percent": [3.0, -0.3], "area_angstrom2": 33.1, "formula": "Ga28Hf22N32", "electron_barrier_eV": 0.1, "hole_barrier_eV": 3.05, "interface_energy_J_per_m2": -3.07, "rough_electron_barriers_at_the_semiconductors_upper_and_lower_faces_from_the_field_in_its_middle_eV": [0.26, -0.05], "k_mesh": [6, 6, 1], "largest_force_eV_per_angstrom": 0.076, "relaxation_settled": true, "thickest_mixed_layer_angstrom": 2.3, "contact_atoms": 22, "contact_atoms_over_3.6_angstrom_from_the_semiconductors": 8, "structure_from_the_learned_potential": {"lattice_angstrom": [[3.188, 5.194, 0.0], [-3.188, 5.194, 0.0], [0.012, -1.452, 34.979]], "species": ["Hf", "Hf", "Hf", "Hf", "N", "N", "Hf", "Hf", "N", "N", "Ga", "Ga", "N", "N", "N", "N", "Ga", "Ga", "N", "N", "Ga", "Ga", "Ga", "N", "Ga", "N", "Ga", "N", "Ga", "N", "Ga", "N", "Ga", "N", "Ga", "N", "Ga", "N", "Ga", "N", "Ga", "N", "Ga", "N", "Ga", "N", "Ga", "N", "Ga", "N", "Ga", "N", "Ga", "N", "Ga", "Ga", "N", "N", "N", "N", "Ga", "Ga", "N", "N", "Hf", "Hf", "Hf", "Hf", "Ga", "Ga", "Hf", "Hf", "Hf", "Hf", "Hf", "Hf", "Hf", "Hf", "Hf", "Hf", "Hf", "Hf"], "cartesian_positions_angstrom": [[-1.595, 5.559, -13.498], [1.594, 5.559, -13.498], [0.003, 8.188, -12.256], [0.003, 2.994, -12.256], [-0.002, 0.241, -11.986], [-0.002, 5.435, -11.986], [-1.597, 5.244, -10.451], [1.592, 5.244, -10.451], [-1.596, 3.132, -10.331], [1.592, 3.132, -10.331], [-0.001, 2.572, -9.187], [-0.001, 7.766, -9.187], [-0.002, 5.836, -9.156], [-0.002, 0.642, -9.156], [-0.0, 3.236, -7.402], [-0.0, 8.43, -7.402], [0.0, 10.388, -7.324], [0.0, 5.194, -7.324], [1.594, 5.827, -6.431], [-1.594, 5.827, -6.431], [1.594, 7.779, -6.434], [-1.594, 7.779, -6.434], [1.594, 5.194, -4.576], [1.594, 3.238, -4.623], [-1.594, 5.194, -4.576], [-1.595, 3.238, -4.623], [0.0, 2.599, -3.682], [0.0, 0.642, -3.682], [0.0, 7.792, -3.682], [0.0, 5.836, -3.682], [0.0, 0.002, -1.841], [0.0, 8.433, -1.841], [0.0, 5.196, -1.841], [0.0, 3.239, -1.841], [1.594, 2.599, -0.92], [-1.594, 5.836, -0.92], [-1.594, 2.599, -0.92], [1.594, 5.836, -0.92], [-1.594, 5.196, 0.92], [-1.594, 3.239, 0.92], [1.594, 5.196, 0.92], [1.594, 3.239, 0.92], [0.0, 7.792, 1.841], [0.0, 5.836, 1.841], [0.0, 2.599, 1.841], [0.0, 0.642, 1.841], [0.0, 5.196, 3.682], [0.0, 3.239, 3.682], [0.0, 0.002, 3.682], [0.0, 8.433, 3.682], [-1.594, 2.601, 4.586], [1.594, 5.839, 4.607], [1.595, 2.602, 4.586], [-1.595, 5.839, 4.607], [-1.593, 5.203, 6.412], [1.595, 5.203, 6.412], [1.595, 3.25, 6.46], [-1.594, 3.25, 6.46], [0.0, 5.86, 7.334], [0.0, 0.665, 7.335], [0.001, 7.826, 7.368], [0.001, 2.631, 7.367], [0.005, 8.35, 9.273], [0.005, 3.155, 9.273], [0.007, 5.354, 9.346], [0.007, 0.162, 9.349], [-1.59, 2.878, 10.628], [1.6, 2.878, 10.628], [-1.582, 5.501, 11.607], [1.6, 5.501, 11.607], [0.002, 9.242, 13.35], [0.002, 4.046, 13.352], [-1.598, 6.74, 14.217], [1.589, 6.74, 14.217], [1.603, 4.111, 16.041], [-1.586, 4.111, 16.041], [0.005, 6.714, 16.988], [0.005, 1.521, 16.987], [0.008, 4.112, 18.774], [0.008, 9.306, 18.774], [-1.585, 6.715, 19.918], [1.603, 6.715, 19.918]]}, "structure_relaxed_in_r2scan": {"lattice_angstrom": [[3.188, 5.194, 0.0], [-3.188, 5.194, 0.0], [0.003, -1.323, 34.899]], "species": ["Hf", "Hf", "Hf", "Hf", "N", "N", "Hf", "Hf", "N", "N", "Ga", "Ga", "N", "N", "N", "N", "Ga", "Ga", "N", "N", "Ga", "Ga", "Ga", "N", "Ga", "N", "Ga", "N", "Ga", "N", "Ga", "N", "Ga", "N", "Ga", "N", "Ga", "N", "Ga", "N", "Ga", "N", "Ga", "N", "Ga", "N", "Ga", "N", "Ga", "N", "Ga", "N", "Ga", "N", "Ga", "Ga", "N", "N", "N", "N", "Ga", "Ga", "N", "N", "Hf", "Hf", "Hf", "Hf", "Ga", "Ga", "Hf", "Hf", "Hf", "Hf", "Hf", "Hf", "Hf", "Hf", "Hf", "Hf", "Hf", "Hf"], "cartesian_positions_angstrom": [[-1.595, 5.533, -13.468], [1.594, 5.533, -13.468], [-0.0, 8.155, -12.246], [-0.0, 2.961, -12.246], [-0.0, 0.208, -11.971], [-0.0, 5.402, -11.971], [-1.594, 5.236, -10.497], [1.594, 5.236, -10.497], [-1.594, 3.124, -10.329], [1.594, 3.124, -10.329], [-0.0, 2.566, -9.197], [-0.0, 7.76, -9.197], [-0.0, 5.844, -9.141], [-0.0, 0.651, -9.141], [-0.0, 3.25, -7.388], [-0.0, 8.444, -7.388], [-0.0, 10.406, -7.348], [-0.0, 5.212, -7.348], [1.594, 5.84, -6.418], [-1.594, 5.84, -6.418], [1.594, 7.79, -6.448], [-1.594, 7.79, -6.448], [1.594, 5.197, -4.593], [1.594, 3.24, -4.61], [-1.594, 5.197, -4.593], [-1.594, 3.24, -4.61], [0.0, 2.599, -3.682], [0.0, 0.642, -3.682], [0.0, 7.792, -3.682], [0.0, 5.836, -3.682], [0.0, 0.002, -1.841], [0.0, 8.433, -1.841], [0.0, 5.196, -1.841], [0.0, 3.239, -1.841], [1.594, 2.599, -0.92], [-1.594, 5.836, -0.92], [-1.594, 2.599, -0.92], [1.594, 5.836, -0.92], [-1.594, 5.196, 0.92], [-1.594, 3.239, 0.92], [1.594, 5.196, 0.92], [1.594, 3.239, 0.92], [0.0, 7.792, 1.841], [0.0, 5.836, 1.841], [0.0, 2.599, 1.841], [0.0, 0.642, 1.841], [0.0, 5.196, 3.682], [0.0, 3.239, 3.682], [0.0, 0.002, 3.682], [0.0, 8.433, 3.682], [-1.594, 2.595, 4.604], [1.594, 5.834, 4.588], [1.594, 2.595, 4.604], [-1.594, 5.834, 4.588], [-1.594, 5.187, 6.426], [1.595, 5.187, 6.426], [1.595, 3.238, 6.443], [-1.594, 3.238, 6.443], [0.0, 5.842, 7.316], [0.0, 0.648, 7.318], [0.0, 7.802, 7.376], [0.0, 2.608, 7.376], [0.002, 8.334, 9.242], [0.002, 3.138, 9.242], [0.002, 5.359, 9.362], [0.002, 0.167, 9.365], [-1.593, 2.957, 10.591], [1.596, 2.957, 10.591], [-1.588, 5.618, 11.624], [1.592, 5.618, 11.624], [0.002, 9.289, 13.338], [0.002, 4.091, 13.341], [-1.591, 6.834, 14.208], [1.596, 6.834, 14.208], [1.597, 4.144, 16.061], [-1.592, 4.144, 16.061], [0.003, 6.801, 16.979], [0.003, 1.608, 16.978], [0.003, 4.186, 18.718], [0.003, 9.38, 18.718], [-1.591, 6.784, 19.828], [1.597, 6.784, 19.828]]}}], "notes_on_the_results": {"notes": ["in cell 1 one or more of the contact's atoms have at least four N neighbours, as in their nitride, which the mixed layer's thickness can miss; the barrier is that of this reacted interface", "in cell 1 the two interfaces together hold much more N than the semiconductor's formula gives, as the search could add and remove atoms; a real contact with less N to draw on could have another barrier", "at electron barriers under 0.29 eV the Fermi level is inside r²SCAN's own conduction band, whose electrons may hold the barrier up", "in its cell the two crystals have mixed, so the interface isn't abrupt: the barrier there is that of the mixed layer found, and not of the contact's own crystal and face, and the interface energy includes the heat of that reaction, as far as this thin cell and short search let it go", "the search could add or remove atoms at the chemical potentials given, as if from a reservoir, and the interface energy includes what that gained; had the two crystals been their only source, with pure elements left over, the same cells would give −2.43 J/m², or less if those elements reacted in turn"]}, "run_times": ["structure search with the learned potential PET-MAD, 2 runs (82 to 98 atoms): 282 to 299 s each on 16 vCPUs (Intel Xeon).", "r²SCAN relaxation in our DFT code (82 atoms): 212 s on 16 vCPUs (AMD EPYC).", "r²SCAN single point in our DFT code (82 atoms): 690 s on 16 vCPUs (Intel Xeon)."]}